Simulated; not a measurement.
{"formula": "Sr2ZnAs2", "space_group": "P-6m2", "property": "orbital make-up of the electronic states", "method": {"name": "r²SCAN+rVV10, with Löwdin's projections of the states", "program": "our DFT code", "known_error": "In our tests on 61 crystals, our DFT code and VASP agreed within 0.05 eV on a centre and 1 point on a share nine times in ten, but another choice of orbitals often changes a share by 10 to 60% of itself, and typically moves a centre by 0.1 eV, or by 0.3 for an early metal's d and 0.7 for a metal's p."}, "notes": ["Our DFT code projects the states on free atoms' orbitals, made orthogonal by Löwdin's method, and our own script averages over energy, so counts and shares are approximate.", "A shell's centre is the mean energy of the middle 80% of its filled states, over all its element's atoms, and its marks are the means around their 10% and 90% points. Its count includes its share of the bonds, so a formally empty shell has one too.", "In our tests against measurement (in arXiv:1505.05245 and arXiv:2007.11150), r²SCAN put the d states of Zn and Cd 1.6 to 3.2 eV too high.", "Energies are from the Fermi level, and states are counted down to −17 eV. A shell may have gaps between its marks, so its centre is a mean and needn't be a level. Weight in a distant band can pull a mark far out, and the centre too.", "Densities of states are of both spins, and are converged to about 5%, except beside narrow peaks and in dips. Those at the Fermi level are averaged over about 0.1 eV, so beside a steep edge they take in its tail.", "The rest of the states lies in shells that aren't named, such as most elements' outer s, or in no orbital, as between the atoms. Most metals' empty p shells aren't projected on, so their neighbours' counts and shares take in part of that weight.", "The empty d shell of Sr is projected on for the shares, and not for the counts.", "The d shell of Sr is wide enough to take in part of the neighbours' states, so its weight at the Fermi level can be too high."], "caution": "The crystal's structure or ground state is in some doubt; see the notes after the results.", "values": {"filled_shells": {"Zn 3d": {"electrons_per_atom": 10.0, "centre_eV": -8.42, "lower_mark_eV": -8.6, "upper_mark_eV": -8.2}, "As 4s": {"electrons_per_atom": 1.8, "centre_eV": -10.28, "lower_mark_eV": -12.1, "upper_mark_eV": -8.0}, "As 4p": {"electrons_per_atom": 4.8, "centre_eV": -2.04, "lower_mark_eV": -4.9, "upper_mark_eV": -0.4}}, "states_at_the_fermi_level_per_eV_per_atom": 0.11, "mean_states_per_eV_per_atom_in_ranges_from_the_fermi_level": {"−1.5 to 0 eV": 0.65, "−0.3 to 0 eV": 0.56, "0 to 0.3 eV": 0.047, "0 to 1.5 eV": 0.32}, "shares_at_the_fermi_level_percent": {"As 4p": 65, "Sr 4d": 27, "As 4s": 2, "the rest": 6}, "states_at_the_fermi_level_per_eV_per_atom_of_its_element": {"Sr 4d": 0.074, "Zn 3d": 0.0, "As 4s": 0.006, "As 4p": 0.18}}, "structure": {"cell": {"a": 4.323, "c": 8.402}, "sites": [["Sr", "2g", 0, 0, 0.2936], ["Zn", "1c", "1/3", "2/3", 0], ["As", "1d", "1/3", "2/3", 0.5], ["As", "1e", "2/3", "1/3", 0]], "relaxed_in": "r²SCAN+rVV10", "starting_structure": "a calculated one from the Materials Project"}, "ground_state": {"method": "r²SCAN+rVV10", "program": "our DFT code", "energy_above_hull_meV_per_atom": 160, "magnetic_order": "none"}, "notes_on_the_results": {"notes": ["Within 1.5 eV of the Fermi level the density of states, per eV and atom and averaged over about 0.1 eV, is highest (1.21) at −1.15 eV. It stays above half of that from −1.73 to −1.02 eV, which reaches beyond those 1.5 eV. Within 1.5 eV of the Fermi level it is lowest (0.039) at +0.15 eV.", "The remaining notes are on the crystal's structure and ground state.", "The crystal lies 160 meV per atom above another structure of this formula, one built by analogy with a form of Ba₂ZnAs₂, in space group Ibam.", "The ground state's bands, in r²SCAN+rVV10, touch or overlap only slightly, and that functional can close a real gap."]}, "run_times": {"this_property": ["Our DFT code, r²SCAN+rVV10 single point with density of states, 2 runs (5 atoms, 500 k-points, 2,592-point k-mesh for the density of states): 63 s each on 4 vCPUs (Intel Xeon).", "Of these, the runs added for the analysis of the shells (methods run: r²SCAN+rVV10) used 4.2 vCPU-minutes.", "Of these, the runs added for the analysis of the Fermi level (methods run: r²SCAN+rVV10) used 4.2 vCPU-minutes.", "A calculation may also rest on runs that weren't added for it."]}}